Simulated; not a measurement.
{"formula": "V4SbTe8", "space_group": "F-43m", "property": "magnetic ground state among collinear orders", "method": {"name": "r²SCAN+rVV10", "program": "dft", "known_error": "On metals of V to Ni other than oxides and halides in our tests, it told rightly whether a magnet has a net moment or is an antiferromagnet in 82 of 96, made strong magnets' net moments 14% too large on average, and gave moments to 13 of 22 that have no magnetic order. Its competing phases and elements may have used any of our builds. Put on one zero, their energies agreed within 0.13 meV per atom in nine of ten, but about one magnetic run in fifty ended in another state."}, "notes": ["The moments are spins alone, and a site's is that within a sphere whose radius is about 0.4 of its atom's shortest bond.", "A label such as Te1 counts that element's sites, in the structure's order.", "The values with spin–orbit coupling rest on a further run, with no atom moved and the spins started along c. All the others leave it out.", "The polarisation is averaged over about 0.1 eV.", "Moments that are too large can reverse the polarisation's sign, as they do in iron.", "In our tests, without rVV10, r²SCAN made most magnetic metals' net moments too large, a few by over half. A weak moment can be several times too large, and even a large one may not be real."], "caution": "Some of these results are doubtful; see the notes after them.", "structure": {"cell": {"a": 11.331}, "sites": [["V", "16e", 0.3917, 0.3917, 0.3917], ["Sb", "4a", 0, 0, 0], ["Te", "16e", 0.1443, 0.1443, 0.1443], ["Te", "16e", 0.6277, 0.6277, 0.6277]], "relaxed_in": "r²SCAN+rVV10", "starting_structure": "a calculated one from the Alexandria database"}, "values": {"magnetic_order": "ferromagnetic", "kind_of_order_is_decided_in_this_method": true, "net_moment_μB_per_formula_unit": 7.91, "magnetisation_T": 0.25, "site_moments_μB": {"V": 2.05, "Sb": 0.05, "Te1": -0.12, "Te2": -0.15}, "with_spin_orbit": {"sizes_of_spin_moments_μB": {"V": 2.06, "Te": 0.13}, "net_spin_moment_μB_per_formula_unit": 8.08}, "without_it_on_the_same_k_points": {"sizes_of_spin_moments_μB": {"V": 2.06, "Te": 0.13}, "net_spin_moment_μB_per_formula_unit": 8.03}, "list_of_orders": [{"order": "parallel spins", "energy_meV_per_magnetic_atom": 0}, {"order": "spins opposed in none of the V–V pairs at 3.47 Å, half at 4.54 Å and half at 6.96 Å", "energy_meV_per_magnetic_atom": 28}, {"order": "spins opposed in none of the V–V pairs at 3.47 Å, 2/3 at 4.54 Å and 2/3 at 6.96 Å", "energy_meV_per_magnetic_atom": 41}, {"order": "spins opposed in 2/3 of the V–V pairs at 3.47 Å, none at 4.54 Å and 2/3 at 6.96 Å", "energy_meV_per_magnetic_atom": 107}]}, "ground_state": {"method": "r²SCAN+rVV10", "program": "dft", "energy_above_hull_meV_per_atom": 83}, "notes_on_the_results": {"notes": ["By their coarse meshes of k-points, the list's energies can be several meV off.", "This is the lowest state found from 15 collinear starts. The list's distances and energies, per V, are from rougher runs with fewer k-points, on the structure relaxed from parallel spins. With the two compared states relaxed and with the full k-points, the best other state lies 25 meV per V higher. The list leaves out further states, from +130 up."]}}